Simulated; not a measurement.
{"formula": "Zr3CN2", "space_group": "P-3m1", "property": "electric field gradients and quadrupole couplings", "method": {"name": "r²SCAN", "program": "dft", "known_error": "In our tests on 74 crystals, 83 quadrupole couplings of various elements lay typically 10% from the measured ones, and within 25% four times in five, though small ones can be far off."}, "notes": ["The gradients are for atoms at rest. Vzz is the tensor's principal value of largest size. A coupling is the size of eQVzz/h, for the isotope's tabulated quadrupole moment Q (Stone, IAEA, INDC(NDS)-0833, 2021). A site's number counts its element's sites in the structure's order."], "caution": "Some of these results are doubtful; see the notes after them.", "values": {"sites": {"Zr1": {"Vzz_1e21_V_per_m2": 0.7, "asymmetry": 0.0, "isotope": "91Zr", "quadrupole_coupling_size_MHz": 2.99, "highest_NQR_line_MHz": 0.898}, "Zr2": {"Vzz_1e21_V_per_m2": 0.41, "asymmetry": 0.0, "isotope": "91Zr", "quadrupole_coupling_size_MHz": 1.75, "highest_NQR_line_MHz": 0.524}, "C": {"Vzz_1e21_V_per_m2": 0.33, "asymmetry": 0.0}, "N": {"Vzz_1e21_V_per_m2": -0.26, "asymmetry": 0.0, "Vzz_axis": "along c", "isotope": "14N", "quadrupole_coupling_size_MHz": 0.13, "highest_NQR_line_MHz": 0.098}}}, "structure": {"cell": {"a": 3.274, "c": 8.022}, "sites": [["Zr", "1a", 0, 0, 0], ["Zr", "2d", "1/3", "2/3", 0.3354], ["C", "1b", 0, 0, 0.5], ["N", "2d", "1/3", "2/3", 0.8393]], "relaxed_in": "r²SCAN", "starting_structure": "a calculated one, made by putting other elements into a structure from the Materials Project or the Crystallography Open Database and relaxing it with the learned potential PET-OMat"}, "ground_state": {"method": "r²SCAN", "program": "dft", "energy_above_hull_meV_per_atom": 14, "magnetic_order": "none"}, "notes_on_the_results": {"notes": ["At N, a coarser mesh of k-points changes the gradient by 7%.", "By Löwdin's projections, N's p orbital along the axis of Vzz holds 1.43 electrons, and the two across it 1.42 each on average. These counts move charge from anions to cations, so they compare only between sites with like neighbours, and to about 0.03 electron. In our tests an imbalance of under 0.2 electron followed the gradient poorly.", "At Zr1, Zr2 and C, a coarser mesh of k-points may change the gradient by up to a quarter, or by 0.04 × 10²¹ V/m² where it is small.", "The remaining notes are on the crystal's structure and ground state.", "The crystal lies 14 meV per atom above another structure of this formula, one from Alexandria in space group Immm."]}, "run_times": {"this_property": ["r²SCAN single point with electric field gradients (6 atoms, 6,250 k-points): 8 s on 16 vCPUs (AMD EPYC).", "r²SCAN single point with electric field gradients (6 atoms, 2,888 k-points): 16 s on 4 vCPUs (AMD EPYC).", "r²SCAN single point (6 atoms, 1,125 k-points): 8 s on 4 vCPUs (AMD EPYC).", "Together these used 3.7 vCPU-minutes."]}}